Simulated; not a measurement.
{"formula": "La2Rh4ZnSi3", "space_group": "P-4m2", "property": "Bader charges", "method": {"name": "r²SCAN, with Bader's analysis of the density", "program": "our DFT code", "known_error": "In our tests on over 100 crystals, our DFT code's and VASP's mean charges of an element differed by 0.01 e in the median, and by about 0.3 e at most, in perchlorates, where our DFT code's match a calculation with all the electrons."}, "notes": ["Sites are numbered by element in the order of the structure's list, and are given only where an element's atoms differ by 0.05 e or more.", "A Bader charge is not an oxidation state: in a salt it's usually smaller, and in an alloy it also counts how the atoms share the space.", "Our own script averages the atoms' charges, and gives any maximum of the density on a bond between two like atoms of a non-metal or metalloid to those atoms.", "Electrons between the atoms, as in an electride, count as an atom's unless the density has a maximum there."], "structure": {"cell": {"a": 4.203, "c": 10.022}, "sites": [["La", "2g", 0, 0.5, 0.2544], ["Rh", "1a", 0, 0, 0], ["Rh", "1b", 0.5, 0.5, 0], ["Rh", "2g", 0, 0.5, 0.6344], ["Zn", "1c", 0.5, 0.5, 0.5], ["Si", "1d", 0, 0, 0.5], ["Si", "2g", 0, 0.5, 0.8768]], "relaxed_in": "r²SCAN", "starting_structure": "a calculated one from the Alexandria database"}, "values": {"mean_charges_e": {"La": 1.59, "Rh": -1.06, "Zn": 0.23, "Si": 0.27}, "charges_of_unlike_sites_e": {"Rh1": -0.92, "Rh2": -0.94, "Rh3": -1.18, "Si1": 0.08, "Si2": 0.36}, "mean_basin_volumes_Å3": {"La": 20.1, "Rh": 20.2, "Zn": 13.0, "Si": 14.4}}, "ground_state": {"method": "r²SCAN", "program": "our DFT code", "energy_above_hull_meV_per_atom": 38, "magnetic_order": "none"}, "run_times": {"this_property": ["Our DFT code, r²SCAN single point with Bader charges (10 atoms, 486 k-points): 79 s on 4 vCPUs (Intel Xeon)."]}}